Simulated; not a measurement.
{"formula": "Cs2Pt3USe6", "space_group": "Fmmm", "property": "a calculation that gave no result", "of": {"calculation": "the electrons' response", "settings": {"functional": "hse06"}}, "method": {"name": "the electrons' response in HSE06, for the crystal as relaxed in r²SCAN+rVV10", "program": "dft"}, "notes": ["The remaining notes are on the crystal's structure and ground state.", "A partly filled 5f shell has several states in r²SCAN, and a calculation can end in one that is up to 0.1 eV per atom above the lowest, with another gap and another ranking of the magnetic orders.", "The ground state's moments on uranium are the spins alone, without the orbital moments that spin–orbit coupling brings. The real moments on uranium, and their order, may be quite different, or they may vanish.", "r²SCAN puts the filled 5f levels of uranium too high and the empty ones too low, so the real gap may be much wider than r²SCAN's.", "r²SCAN+rVV10 can choose the wrong magnetic order, or give one to a crystal that really has none."], "caution": "The crystal's structure or ground state is in some doubt; see the notes after the results.", "structure": {"cell": {"a": 10.106, "b": 15.452, "c": 17.65}, "sites": [["Cs", "8f", 0.25, 0.25, 0.25], ["Cs", "8h", 0, 0.1857, 0], ["Pt", "8g", 0.3333, 0, 0], ["Pt", "16n", 0.1669, 0, 0.1618], ["U", "8i", 0, 0, 0.3324], ["Se", "16m", 0, 0.1086, 0.1994], ["Se", "32p", 0.191, 0.1105, 0.4004]], "relaxed_in": "r²SCAN+rVV10", "starting_structure": "a measured one from the Crystallography Open Database"}, "ground_state": {"method": "r²SCAN+rVV10", "program": "dft", "energy_above_hull_meV_per_atom": 0, "magnetic_order": "ferromagnetic", "kind_of_order_is_decided_in_this_method": false}, "notes_on_the_results": {"notes": ["It was stopped before it finished.", "The remaining notes are on the crystal's structure and ground state.", "The magnetic order is undecided, since the lowest states are too close to rank with confidence.", "The gap depends on the order: in r²SCAN+rVV10 and on the same k-points, another state, with opposed spins and no net moment, has a gap that is 0.18 eV wider.", "The ground state's band edges weren't searched for again with spin–orbit coupling, so its gap with that may be too wide."]}, "run_times": {"this_calculation": ["HSE06 single point (24 atoms, 16 k-points, spin-polarised): 32 min on 16 vCPUs (Intel Xeon).", "HSE06 DFPT permittivity and Born charges with their ground state, unfinished (24 atoms, 16 k-points, spin-polarised): 10 h on 32 vCPUs (Intel Xeon).", "Together these used 329 vCPU-hours."]}}